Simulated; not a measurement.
{"series": "C as an interstitial at the interfaces of NiSi (MnP type)", "what_changes": "the other material or the faces that meet", "about": "These values are gathered from the members' own records, and the series may have further members that aren't given here. A pair of members is compared in the methods that have both. The methods disagree on it if two put it in opposite orders, each by more than any stated margin, and it's otherwise too close to tell if one is within that margin. Signs are counted likewise. A percentage is null where the mean size is within the margin. Agreement between methods doesn't show that they're right.", "quantities": [{"quantity": "segregation energy, in eV: the guest's lowest form at the interface less its lowest in the bulk, so negative where it's bound", "methods_and_checks": [{"for": ["coincidence interface of Pnma NiSi(010) with two sheets of graphene"], "about": "r²SCAN+rVV10 relaxations, from a learned potential's search, with the other methods as single points on those structures, scaled to their own lattices. They're at 0 K, with one guest in a small periodic cell. A guest is kept to its named sort of site, in the bulk too, though it may prefer another. In our tests on 6 cases at interfaces, twice the area moved the lowest segregation energy by 0.04 eV on average (8% of the mean size, and at most 0.11 eV), and the change in the work of separation by 0.07 eV on average (8% of the mean size, and at most 0.18 eV). Harder searches on other potentials found a form over 0.05 eV lower, in the bulk or at the interface, in none of 20 random cases, and on the faces in 4 of 20. None of those tests had a compound wire or SiO2. An added guest in a conducting compound has many forms. Too few measurements could be compared to pass or fail our segregation energies at interfaces. Against the only one, a loosely measured enthalpy at Al's interface with Al₂O₃, r²SCAN bound the guest too weakly, by 57% of the measured size."}, {"for": ["coincidence interface of Pnma NiSi(010) with Ta-terminated WC-type TaN(0001)"], "about": "r²SCAN relaxations, from a learned potential's search, with the other methods as single points on those structures, scaled to their own lattices. They're at 0 K, with one guest in a small periodic cell. A guest is kept to its named sort of site, in the bulk too, though it may prefer another. In our tests on 6 cases at interfaces, twice the area moved the lowest segregation energy by 0.04 eV on average (8% of the mean size, and at most 0.11 eV), and the change in the work of separation by 0.07 eV on average (8% of the mean size, and at most 0.18 eV). Harder searches on other potentials found a form over 0.05 eV lower, in the bulk or at the interface, in none of 20 random cases, and on the faces in 4 of 20. None of those tests had a compound wire or SiO2. An added guest in a conducting compound has many forms. Too few measurements could be compared to pass or fail our segregation energies at interfaces. Against the only one, a loosely measured enthalpy at Al's interface with Al₂O₃, r²SCAN bound the guest too weakly, by 57% of the measured size."}], "members": [{"member": "coincidence interface of Pnma NiSi(010) with two sheets of graphene", "r²SCAN+rVV10": -2.59, "rev-vdW-DF2": -2.31, "RPBE+D4": -2.61}, {"member": "coincidence interface of Pnma NiSi(010) with Ta-terminated WC-type TaN(0001)", "r²SCAN": -2.39, "PBEsol": -2.44, "RPBE": -2.28}]}, {"quantity": "change in the ideal work of separation, in eV for each guest, when the interface is parted into two free faces, with the guest on the face of the wire", "methods_and_checks": [{"for": ["coincidence interface of Pnma NiSi(010) with two sheets of graphene"], "about": "r²SCAN+rVV10 relaxations, from a learned potential's search, with the other methods as single points on those structures, scaled to their own lattices. They're at 0 K, with one guest in a small periodic cell. A guest is kept to its named sort of site, in the bulk too, though it may prefer another. In our tests on 6 cases at interfaces, twice the area moved the lowest segregation energy by 0.04 eV on average (8% of the mean size, and at most 0.11 eV), and the change in the work of separation by 0.07 eV on average (8% of the mean size, and at most 0.18 eV). Harder searches on other potentials found a form over 0.05 eV lower, in the bulk or at the interface, in none of 20 random cases, and on the faces in 4 of 20. None of those tests had a compound wire or SiO2. An added guest in a conducting compound has many forms. This sort missed its lab check, of the sign of a guest's effect on adhesion. With the guest in the lowest form that counted on either face, r²SCAN (in some cases r²SCAN+rVV10) had the right sign in 12 of 13 cases where it lowers a measured adhesion, and in 6 of 11 where it raises one (3 of 11 before we found values on oxides' faces unsound, and stopped counting them). With the guest kept on the wire's face those were 9 of 13 and 9 of 11. Most of the measurements are loose, and a bare face can be far more reactive than a real one."}, {"for": ["coincidence interface of Pnma NiSi(010) with Ta-terminated WC-type TaN(0001)"], "about": "r²SCAN relaxations, from a learned potential's search, with the other methods as single points on those structures, scaled to their own lattices. They're at 0 K, with one guest in a small periodic cell. A guest is kept to its named sort of site, in the bulk too, though it may prefer another. In our tests on 6 cases at interfaces, twice the area moved the lowest segregation energy by 0.04 eV on average (8% of the mean size, and at most 0.11 eV), and the change in the work of separation by 0.07 eV on average (8% of the mean size, and at most 0.18 eV). Harder searches on other potentials found a form over 0.05 eV lower, in the bulk or at the interface, in none of 20 random cases, and on the faces in 4 of 20. None of those tests had a compound wire or SiO2. An added guest in a conducting compound has many forms. This sort missed its lab check, of the sign of a guest's effect on adhesion. With the guest in the lowest form that counted on either face, r²SCAN (in some cases r²SCAN+rVV10) had the right sign in 12 of 13 cases where it lowers a measured adhesion, and in 6 of 11 where it raises one (3 of 11 before we found values on oxides' faces unsound, and stopped counting them). With the guest kept on the wire's face those were 9 of 13 and 9 of 11. Most of the measurements are loose, and a bare face can be far more reactive than a real one."}], "members": [{"member": "coincidence interface of Pnma NiSi(010) with two sheets of graphene", "r²SCAN+rVV10": -0.02, "rev-vdW-DF2": 0.0, "RPBE+D4": -0.01}, {"member": "coincidence interface of Pnma NiSi(010) with Ta-terminated WC-type TaN(0001)", "note": "In r²SCAN, on the faces, the cell without the guest is magnetic, which may be an artefact. The clean NiSi parts more easily within itself, so this isn't where the joint would break, and its own atoms may also gain by staying on the other face.", "r²SCAN": -0.08, "PBEsol": 0.1, "RPBE": 0.01}]}, {"quantity": "change in the ideal work of separation, in eV for each guest, when the interface is parted into two free faces, with the guest on the face of the other material", "methods_and_checks": [{"for": ["coincidence interface of Pnma NiSi(010) with two sheets of graphene"], "about": "r²SCAN+rVV10 relaxations, from a learned potential's search, with the other methods as single points on those structures, scaled to their own lattices. They're at 0 K, with one guest in a small periodic cell. A guest is kept to its named sort of site, in the bulk too, though it may prefer another. In our tests on 6 cases at interfaces, twice the area moved the lowest segregation energy by 0.04 eV on average (8% of the mean size, and at most 0.11 eV), and the change in the work of separation by 0.07 eV on average (8% of the mean size, and at most 0.18 eV). Harder searches on other potentials found a form over 0.05 eV lower, in the bulk or at the interface, in none of 20 random cases, and on the faces in 4 of 20. None of those tests had a compound wire or SiO2. An added guest in a conducting compound has many forms. This sort missed its lab check, of the sign of a guest's effect on adhesion. With the guest in the lowest form that counted on either face, r²SCAN (in some cases r²SCAN+rVV10) had the right sign in 12 of 13 cases where it lowers a measured adhesion, and in 6 of 11 where it raises one (3 of 11 before we found values on oxides' faces unsound, and stopped counting them). With the guest kept on the wire's face those were 9 of 13 and 9 of 11. Most of the measurements are loose, and a bare face can be far more reactive than a real one."}, {"for": ["coincidence interface of Pnma NiSi(010) with Ta-terminated WC-type TaN(0001)"], "about": "r²SCAN relaxations, from a learned potential's search, with the other methods as single points on those structures, scaled to their own lattices. They're at 0 K, with one guest in a small periodic cell. A guest is kept to its named sort of site, in the bulk too, though it may prefer another. In our tests on 6 cases at interfaces, twice the area moved the lowest segregation energy by 0.04 eV on average (8% of the mean size, and at most 0.11 eV), and the change in the work of separation by 0.07 eV on average (8% of the mean size, and at most 0.18 eV). Harder searches on other potentials found a form over 0.05 eV lower, in the bulk or at the interface, in none of 20 random cases, and on the faces in 4 of 20. None of those tests had a compound wire or SiO2. An added guest in a conducting compound has many forms. This sort missed its lab check, of the sign of a guest's effect on adhesion. With the guest in the lowest form that counted on either face, r²SCAN (in some cases r²SCAN+rVV10) had the right sign in 12 of 13 cases where it lowers a measured adhesion, and in 6 of 11 where it raises one (3 of 11 before we found values on oxides' faces unsound, and stopped counting them). With the guest kept on the wire's face those were 9 of 13 and 9 of 11. Most of the measurements are loose, and a bare face can be far more reactive than a real one."}], "members": [{"member": "coincidence interface of Pnma NiSi(010) with two sheets of graphene", "r²SCAN+rVV10": 5.88, "rev-vdW-DF2": 5.46, "RPBE+D4": 5.79}, {"member": "coincidence interface of Pnma NiSi(010) with Ta-terminated WC-type TaN(0001)", "note": "In r²SCAN, on the faces, the cell without the guest is magnetic, which may be an artefact. The clean NiSi parts more easily within itself, so this isn't where the joint would break, and its own atoms may also gain by staying on the other face.", "r²SCAN": -1.14, "PBEsol": -0.76, "RPBE": -1.07}]}]}